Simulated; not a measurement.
{"formula": "NaAgNpS3", "space_group": "P2_1/m", "property": "magnetic ordering temperature, exchange couplings and magnons", "method": {"name": "r²SCAN linear response, with a classical Monte Carlo", "program": "The DFT code and UppASD 6.0.2", "known_error": "Our tests had too few crystals with such spins to give its error."}, "notes": ["These values belong to the calculated collinear order, which may well not be the real one, and another order would have others.", "The spins are turned slightly, with all the electrons free to relax, and the energy is mapped on E = −Σ J e·e over pairs of unit vectors, so a positive J favours parallel spins.", "The response is on a k-mesh of 48 points, with 252 empty bands and a smearing of 0.05 eV.", "The Curie–Weiss temperature is much rougher than an ordering temperature, and can have the wrong sign where couplings compete.", "With the same couplings, quantum spins S would have mean-field and Curie–Weiss temperatures (S + 1)/S times as large as these classical ones.", "The remaining notes are on the crystal's structure and ground state.", "A partly filled 5f shell has several states in r²SCAN, and a calculation can end in one that is up to 0.1 eV per atom above the lowest, with another gap and another ranking of the magnetic orders.", "The ground state's moments on neptunium are the spins alone, without the orbital moments that spin–orbit coupling brings. The real moments on neptunium, and their order, may be quite different, or they may vanish.", "r²SCAN puts the filled 5f levels of neptunium too high and the empty ones too low, so the real gap may be much wider than r²SCAN's.", "r²SCAN can choose the wrong magnetic order, or give one to a crystal that really has none."], "caution": "Some of these results are doubtful; see the notes after them.", "structure": {"cell": {"a": 7.177, "b": 4.075, "c": 10.018, "beta": 102.12}, "sites": [["Na", "2e", 0.1341, 0.25, 0.1688], ["Ag", "2e", 0.8576, 0.25, 0.4394], ["Np", "2e", 0.3675, 0.25, 0.8224], ["S", "2e", 0.0117, 0.25, 0.6911], ["S", "2e", 0.5171, 0.25, 0.3141], ["S", "2e", 0.7187, 0.25, 0.0073]], "relaxed_in": "r²SCAN", "starting_structure": "a calculated one from the Alexandria database"}, "values": {"neel_temperature_K": null}, "ground_state": {"method": "r²SCAN", "program": "dft", "energy_above_hull_meV_per_atom": 20, "magnetic_order": "antiferromagnetic"}, "notes_on_the_results": {"notes": ["Because of the f moments of Np, none of the figures below is given as a value.", "In this calculation it is an insulator. Its spins are Np 2.98 μB, with what they induce around them. Spin–orbit coupling is left out, and the functional describes the f moments of Np badly, so what follows may be far from the truth.", "The chief couplings in meV, each with the first atom's number of such neighbours and how their spins lie: Np–Np +4.52 (2 at 4.07 Å, parallel), +5.55 (2 at 4.19 Å, opposed), +0.14 (2 at 7.71 Å, opposed), −0.20 (2 at 8.15 Å, parallel), −0.04 (4 at 8.25 Å, opposed).", "All of one atom's couplings add up to: Np −2.97 meV. In such a sum each counts as positive where it favours this order. The model fades them out between 7 and 14 Å, and each sum is of the faded ones, though the chief couplings are given whole. In the model, parallel spins lie 12 meV per spin below this order, with the structure held.", "Cooled in UppASD, the model ends in another collinear order, 12 meV per spin below this order. In that state the Np–Np pairs at 4.19 Å that are opposed in this order have a mean cosine of +1.00, and the Np–Np pairs at 7.71 Å that are opposed in this order have a mean cosine of +1.00.", "In a classical Monte Carlo (UppASD) the cooled state orders at 21 K, against 79 K in mean field. That state isn't the collinear order that was calculated. Couplings from small turns may not hold so far from the calculated order, so they suggest only that turning some spins would lower it. Its couplings of over a twentieth of the strongest join the spins only into chains. The Monte Carlo's figure then rests on what little holds the order together, and on the shape of the sample that was simulated, so it isn't given as a value. Whether and where the real crystal orders would also depend on quantum fluctuations and on the anisotropy, which is left out. The Curie–Weiss temperature is +78 K for these classical spins.", "In our tests this response put near neighbours' couplings up to about 4 meV too far in favour of the order that it started from. With couplings as weak as these, that can decide whether the order is stable, and raise its temperature and its magnons' energies and speeds."]}, "run_times": {"this_property": ["r²SCAN single point (24 atoms, 36 k-points, spin-polarised, light settings): 4.2 min on 16 vCPUs (Intel Xeon).", "r²SCAN single point with exchange couplings (24 atoms, 48 k-points, spin-polarised): 13 min on 32 vCPUs (Intel Xeon).", "UppASD, classical Heisenberg Monte Carlo temperature scan with the model's ground state (4 spins and 156 couplings per cell, supercells of some thousands of spins): 39 s on 16 vCPUs (AMD EPYC).", "Together these used 8.2 vCPU-hours."]}}